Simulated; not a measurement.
{"formula": "Sr2CuO2Cl2", "space_group": "I4/mmm", "property": "relaxed structure and ground state", "method": {"name": "PBEsol", "program": "dft", "in_general": "The crystal is relaxed with density functional theory in a plane-wave PAW code, using PBEsol, a GGA functional, with spin. DFT starts from a learned potential's guess (PET-MAD or PET-OMat) where that lies near the starting structure, and from the starting structure too where the guess goes far. A few collinear magnetic orders are tried wherever a moment survives, and the relaxation keeps the starting symmetry unless such an order lowers it. All this is at 0 K, for perfectly ordered crystals, without zero-point energy, spin–orbit coupling, a Hubbard U or long-range dispersion forces."}, "structure": {"cell": {"a": 3.924, "c": 15.593}, "sites": [["Sr", "4e", 0, 0, 0.3923], ["Cu", "2a", 0, 0, 0], ["O", "4c", 0, 0.5, 0], ["Cl", "4e", 0, 0, 0.1834]], "relaxed_in": "PBEsol", "starting_structure": "a measured one from the Crystallography Open Database", "before_relaxation": {"space_group": "I4/mmm", "cell": {"a": 3.975, "c": 15.618}, "sites": [["Sr", "4e", 0, 0, 0.3922], ["Cu", "2a", 0, 0, 0], ["O", "4c", 0, 0.5, 0], ["Cl", "4e", 0, 0, 0.1832]]}}, "values": {"volume_Å3_per_atom": 17.15, "density_g_per_cm3": 4.73, "formation_energy_eV_per_atom": -2.171, "band_gap_eV": 0.0, "magnetic_order": "none"}, "measured": ["Measured at an unlisted temperature: a = 3.975 Å and c = 15.618 Å (Grande and Müller-Buschbaum, Zeitschrift für anorganische und allgemeine Chemie, 1975; COD 2002194). The relaxed volume is 2.7% smaller. In the measured cell, the relaxed fractional coordinates put every atom within 0.01 Å of its measured place."], "notes_on_the_results": {"notes": ["Relaxed Sr₂CuO₂Cl₂: space group I4/mmm, 7 atoms in the primitive cell, 17.15 Å³ per atom, 4.73 g/cm³", "Neighbours: Sr has 4 O at 2.58 Å, 5 Cl (4 at 3.02 and 1 at 3.26 Å) and 4 Cu at 3.24 Å. Cu has 4 O at 1.96 Å and 2 Cl at 2.86 Å [CuO₄Cl₂ octahedron, uneven bonds]. O has 2 Cu at 1.96 Å (180° apart) and 4 Sr at 2.58 Å. Cl has 1 Cu at 2.86 Å and 5 Sr (4 at 3.02 and 1 at 3.26 Å). The shortest Sr–Sr distance is 3.36 Å and Cu–Cu 3.92 Å.", "Formation energy: −2.171 eV per atom, from fcc Sr (space group Fm-3m), fcc Cu (space group Fm-3m), O₂ molecules and Cl₂ molecules.", "Magnetism: no moments. Weak ones appear on a coarse mesh of k-points, but not on the finest.", "Band gap (PBEsol): none, so it is a metal. The density of states at the Fermi level, averaged over about 0.1 eV, is 0.12 per eV per atom."]}, "run_times": {"this_calculation": ["PBEsol single point, 11 runs: from 5 s (7 atoms, 64 k-points, spin-polarised) to 18 s (7 atoms, 800 k-points, spin-polarised) on 4 vCPUs (Intel Xeon), summing to 1.9 min.", "PBEsol relaxation, 2 runs (7 atoms, 400 k-points, spin-polarised, 7 steps): 27 to 28 s each on 4 vCPUs (Intel Xeon).", "PBEsol single point with band energies (7 atoms, 400 k-points, bands at 172 k-points): 16 s on 4 vCPUs (Intel Xeon).", "Together these used 12 vCPU-minutes."]}}